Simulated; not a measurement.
{"formula": "Ta2Pd9Te", "space_group": "P4/mmm", "property": "orbital make-up of the electronic states", "method": {"name": "r²SCAN, with Löwdin's projections of the states", "program": "our DFT code", "known_error": "In our tests on 61 crystals, our DFT code and VASP agreed within 0.05 eV on a centre and 1 point on a share nine times in ten, but another choice of orbitals often changes a share by 10 to 60% of itself, and typically moves a centre by 0.1 eV, or by 0.3 for an early metal's d and 0.7 for a metal's p."}, "notes": ["Our DFT code projects the states on free atoms' orbitals, made orthogonal by Löwdin's method, and our own script averages over energy, so counts and shares are approximate.", "A shell's centre is the mean energy of the middle 80% of its filled states, over all its element's atoms, and its marks are the means around their 10% and 90% points. Its count includes its share of the bonds, so a formally empty shell has one too.", "Energies are from the Fermi level, and states are counted down to −12 eV, or −17 for Ta 5d, Te 5s and Te 5p. A shell may have gaps between its marks, so its centre is a mean and needn't be a level. Weight in a distant band can pull a mark far out, and the centre too.", "Densities of states are of both spins, and are converged to about 5%, except beside narrow peaks and in dips. Those at the Fermi level are averaged over about 0.1 eV, so beside a steep edge they take in its tail.", "The rest of the states lies in shells that aren't named, such as most elements' outer s, or in no orbital, as between the atoms. Most metals' empty p shells aren't projected on, so their neighbours' counts and shares take in part of that weight.", "These states are calculated without spin–orbit coupling, which would split Ta 5d and Te 5p."], "values": {"filled_shells": {"Ta 5d": {"electrons_per_atom": 3.6, "centre_eV": -3.95, "lower_mark_eV": -6.1, "upper_mark_eV": -1.1}, "Pd 4d": {"electrons_per_atom": 9.2, "centre_eV": -3.66, "lower_mark_eV": -5.7, "upper_mark_eV": -1.6}, "Te 5s": {"electrons_per_atom": 1.8, "centre_eV": -12.17, "lower_mark_eV": -13.1, "upper_mark_eV": -5.1}, "Te 5p": {"electrons_per_atom": 4.2, "centre_eV": -4.26, "lower_mark_eV": -6.6, "upper_mark_eV": -0.6}}, "states_at_the_fermi_level_per_eV_per_atom": 0.2, "mean_states_per_eV_per_atom_in_ranges_from_the_fermi_level": {"−1.5 to 0 eV": 0.55, "−0.3 to 0 eV": 0.31, "0 to 0.3 eV": 0.36, "0 to 1.5 eV": 0.82}, "shares_at_the_fermi_level_percent": {"Pd 4d": 38, "Ta 5d": 27, "Te 5p": 14, "Te 5s": 2, "the rest": 18}, "states_at_the_fermi_level_per_eV_per_atom_of_its_element": {"Ta 5d": 0.33, "Pd 4d": 0.1, "Te 5s": 0.061, "Te 5p": 0.34}}, "structure": {"cell": {"a": 3.954, "c": 12.237}, "sites": [["Ta", "2g", 0, 0, 0.3326], ["Pd", "1c", 0.5, 0.5, 0], ["Pd", "2e", 0, 0.5, 0.5], ["Pd", "2h", 0.5, 0.5, 0.3444], ["Pd", "4i", 0, 0.5, 0.1877], ["Te", "1a", 0, 0, 0]], "relaxed_in": "r²SCAN", "starting_structure": "a calculated one from the Alexandria database"}, "ground_state": {"method": "r²SCAN", "program": "our DFT code", "energy_above_hull_meV_per_atom": 47, "magnetic_order": "none"}, "notes_on_the_results": {"notes": ["Within 1.5 eV of the Fermi level the density of states, per eV and atom and averaged over about 0.1 eV, is highest (1.45) at +0.65 eV. It stays above half of that from +0.33 to +1.13 eV. Within 1.5 eV of the Fermi level it is lowest (0.20) at the Fermi level."]}, "run_times": {"this_property": ["Our DFT code, r²SCAN single point with density of states (12 atoms, 243 k-points, 1,734-point k-mesh for the density of states): 16 s on 16 vCPUs (AMD EPYC)."]}}